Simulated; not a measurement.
{"formula": "RbInHfF6", "space_group": "P-31c", "property": "Bader charges", "method": {"name": "r²SCAN, with Bader's analysis of the density", "program": "our DFT code", "known_error": "In our tests on over 100 crystals, our DFT code's and VASP's mean charges of an element differed by 0.01 e in the median, and by about 0.3 e at most, in perchlorates, where our DFT code's match a calculation with all the electrons."}, "notes": ["A Bader charge is not an oxidation state: in a salt it's usually smaller, and in an alloy it also counts how the atoms share the space.", "Our own script averages the atoms' charges, and gives any maximum of the density on a bond between two like atoms of a non-metal or metalloid to those atoms.", "The values leave out spin–orbit coupling.", "The remaining notes are on the crystal's structure and ground state.", "The gap of a halide in r²SCAN is typically 25 to 35% too narrow, by our tests."], "values": {"mean_charges_e": {"Rb": 0.92, "In": 0.96, "Hf": 2.89, "F": -0.79}, "mean_basin_volumes_Å3": {"Rb": 26.7, "In": 30.6, "Hf": 9.8, "F": 16.2}}, "structure": {"cell": {"a": 6.835, "c": 8.112}, "sites": [["Rb", "2c", "1/3", "2/3", 0.25], ["In", "2b", 0, 0, 0], ["Hf", "2d", "2/3", "1/3", 0.25], ["F", "12i", 0.098, 0.4173, 0.6112]], "relaxed_in": "r²SCAN", "starting_structure": "a calculated one from the Alexandria database"}, "ground_state": {"method": "r²SCAN", "program": "our DFT code", "energy_above_hull_meV_per_atom": 71, "magnetic_order": "none"}, "run_times": {"this_property": ["Our DFT code, r²SCAN single point with Bader charges (18 atoms, 150 k-points): 31 s on 4 vCPUs (Intel Xeon)."]}}